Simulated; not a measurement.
{"formula": "LaIr3Si7", "space_group": "R-3c", "property": "surface energy and band edges", "of": {"face": "(1 1 -2 3)", "terminations": ["Si, with La at 0.30 Å beneath it as cut", "Si, with 2 Si at 0.26 Å beneath it as cut"]}, "method": {"name": "r²SCAN on a slab, with HSE06 for the band edges that are marked so", "program": "dft", "known_error": "In our tests on ten faces, ionisation energies were on average 0.4 eV off in HSE06 and 0.8 in r²SCAN, and up to 1.1 and 1.7 too low (MgO), and seven faces' affinities 0.3 and 0.4 eV off on average, and up to 0.9 and 1.2; the surface energy is untested."}, "notes": ["The band edges given are the crystal's own.", "Broken Si–Si bonds may be left dangling, and a face that rebonds can have a far lower energy and other band edges.", "The surface stress is rough: in our test on one face of a metal, it went from 0.8 to 1.9 N/m with the mesh and the thickness.", "The cut parts a slightly buckled plane of atoms, and a face that ends in the whole plane can have very different values.", "The slab's two sides differ, so its energy and stress are their means, and any pair of numbers is in the order of the terminations.", "The slab is bare and stoichiometric. A learned potential (PET-OMat) chose its cut and starting positions, from which r²SCAN relaxed it, with its middle held. A reconstruction may have been missed.", "The values leave out spin–orbit coupling.", "The remaining notes are on the crystal's structure and ground state.", "In an intermetallic compound, boride, carbide or silicide of a transition metal, the gap in r²SCAN can be too wide as well as too narrow."], "caution": "Some of these results are doubtful; see the notes after them.", "structure": {"cell": {"a": 7.682, "c": 20.334}, "sites": [["La", "6b", 0, 0, 0], ["Ir", "18e", 0.3172, 0, 0.25], ["Si", "6a", 0, 0, 0.25], ["Si", "36f", 0.0111, 0.1991, 0.1382]], "relaxed_in": "r²SCAN", "starting_structure": "a calculated one from the Alexandria database", "slab": {"atoms": 132, "thickness_A": 20.0, "surface_cell": {"a": 8.1, "b": 13.3, "gamma": 74.1}}}, "values": {"mean_surface_energy_J_per_m2": 1.42, "ionisation_energy_eV": [3.31, 4.4], "electron_affinity_eV": [3.03, 4.12], "ionisation_energy_hse06_eV": [3.35, 4.44], "electron_affinity_hse06_eV": [2.84, 3.94], "work_function_eV": [3.46, 4.54], "mean_tensile_surface_stress_averaged_over_directions_N_per_m": 2.4, "outer_atoms_move_out_from_slab_middle_A": [{"Si": -0.3}, {"Si": -0.59}]}, "ground_state": {"method": "r²SCAN", "program": "dft", "energy_above_hull_meV_per_atom": 25, "magnetic_order": "none"}, "notes_on_the_results": {"notes": ["Relaxing forms new Si–Si bonds of 2.41 Å in place of severed ones.", "It moves Si atoms by up to 1.3 Å, so the values are of a face that has rearranged, and may no longer end as it was cut.", "The slab has no gap, because its faces have states of their own or charge passes between them. Moments or a larger reconstruction could open a gap and lower the energy.", "In the slab's middle the Fermi level lies 0.1 eV under the crystal's gap. In a thick crystal, charge would pass between the face and the inside and bend the bands, so the ionisation energy and the affinity may be too low by about as much.", "The band edges in HSE06 rest on its gap for the crystal, of 0.51 eV. In our tests on eight semiconductors of Ru or Ir, HSE06's gaps were 0.3 eV wider than measured on average, and r²SCAN's were the nearer in six.", "HSE06 was run on a mesh that is coarse for a slab with no gap, so its band edges are less sure.", "The cut breaks 12.5 Ir–Si (2.44 to 2.55 Å), 11.6 La–Si (3.18 to 3.24 Å) and 3.9 Si–Si (2.58 Å) bonds per nm², besides 4.8 La–Ir (3.12 Å) contacts, for the two new faces together.", "Another cut of this face gives 1.37 J/m², as the mean of its two sides."]}, "run_times": {"this_property": ["The learned potential PET-OMat, first guess at the structure, which DFT may not use (22 atoms): 8 s on 4 vCPUs (Intel Xeon).", "The learned potential PET-OMat, screening and relaxations of candidate slabs, 3 runs (at most 128 atoms): from 95 s (1 face) to 7.3 min (14 faces) on 16 vCPUs (AMD EPYC), summing to 11 min.", "r²SCAN single point, 30 runs: from 16 s (44 atoms, 9 k-points, cell with vacuum) to 12 min (132 atoms, 35 k-points, cell with vacuum) on 16 vCPUs, summing to 96 min.", "r²SCAN single point, 2 runs (22 atoms): 15 s (80 k-points) and 49 s (96 k-points) on 4 vCPUs (Intel Xeon).", "r²SCAN relaxation in a fixed cell, 17 runs (cell with vacuum): from 15 s (44 atoms, 9 k-points, 6 steps) to 8.9 min (132 atoms, 15 k-points, 8 steps) on 16 vCPUs, summing to 42 min.", "HSE06 single point with band energies (22 atoms, 4×4×4 k-mesh, bands at 2 k-points): 87 s on 16 vCPUs (Intel Xeon).", "r²SCAN single point with band energies (22 atoms, 4×4×4 k-mesh, bands at 1 k-point): 17 s on 4 vCPUs (Intel Xeon).", "HSE06 single point, 5 runs (cell with vacuum): from 2.5 min (44 atoms, 9 k-points) to 14 min (88 atoms, 6 k-points) on 16 vCPUs (Intel Xeon), summing to 38 min.", "Together these used 50 vCPU-hours.", "These runs were for 6 cuts of its faces together."]}}